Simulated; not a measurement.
{"formula": "BaY4In5", "space_group": "P4/mmm", "property": "electric field gradients and quadrupole couplings", "method": {"name": "r²SCAN", "program": "dft", "known_error": "In our tests on 74 crystals, 83 quadrupole couplings of various elements lay typically 10% from the measured ones, and within 25% four times in five, though small ones can be far off."}, "notes": ["The gradients are for atoms at rest. Vzz is the tensor's principal value of largest size. A coupling is the size of eQVzz/h, for the isotope's tabulated quadrupole moment Q (Stone, IAEA, INDC(NDS)-0833, 2021). A site's number counts its element's sites in the structure's order.", "Spin–orbit coupling is left out, which can move the gradients at and beside In. In our tests it moved some heavy elements' by next to nothing, and Bi's in Bi₂Se₃ by over half."], "caution": "Some of these results are doubtful; see the notes after them.", "structure": {"cell": {"a": 3.854, "c": 19.245}, "sites": [["Ba", "1a", 0, 0, 0], ["Y", "2g", 0, 0, 0.2169], ["Y", "2g", 0, 0, 0.4056], ["In", "1d", 0.5, 0.5, 0.5], ["In", "2h", 0.5, 0.5, 0.1274], ["In", "2h", 0.5, 0.5, 0.3118]], "relaxed_in": "r²SCAN", "starting_structure": "a calculated one from the Alexandria database"}, "values": {"sites": {"Ba": {"Vzz_1e21_V_per_m2": -9.25, "asymmetry": 0.0, "isotope": "137Ba", "quadrupole_coupling_size_MHz": 52.8, "highest_NQR_line_MHz": 26.4}, "Y1": {"Vzz_1e21_V_per_m2": 2.42, "asymmetry": 0.0}, "Y2": {"Vzz_1e21_V_per_m2": -0.31, "asymmetry": 0.0}, "In1": {"Vzz_1e21_V_per_m2": 0.87, "asymmetry": 0.0, "Vzz_axis": "along c (towards a neighbouring In)", "isotope": "115In", "quadrupole_coupling_size_MHz": 16.3, "highest_NQR_line_MHz": 2.71}, "In2": {"Vzz_1e21_V_per_m2": -1.42, "asymmetry": 0.0, "Vzz_axis": "along c (towards a neighbouring In)", "isotope": "115In", "quadrupole_coupling_size_MHz": 26.5, "highest_NQR_line_MHz": 4.42}, "In3": {"Vzz_1e21_V_per_m2": 2.54, "asymmetry": 0.0, "Vzz_axis": "along c (towards a neighbouring In)", "isotope": "115In", "quadrupole_coupling_size_MHz": 47.5, "highest_NQR_line_MHz": 7.92}}}, "ground_state": {"method": "r²SCAN", "program": "dft", "energy_above_hull_meV_per_atom": 30, "magnetic_order": "none"}, "notes_on_the_results": {"notes": ["At In1, a coarser mesh of k-points changes the gradient by 10%.", "At In2, a coarser mesh of k-points changes the gradient by 6%.", "By Löwdin's projections, In1's p orbital along the axis of Vzz holds 0.77 electrons, and the two across it 0.80 each on average; In2's p orbital along the axis of Vzz holds 0.75 electrons, and the two across it 0.74 each on average; In3's p orbital along the axis of Vzz holds 0.74 electrons, and the two across it 0.80 each on average. These counts move charge from anions to cations, so they compare only between sites with like neighbours, and to about 0.03 electron. In our tests an imbalance of under 0.2 electron followed the gradient poorly.", "At Ba, Y1 and Y2, a coarser mesh of k-points may change the gradient by up to a quarter, or by 0.04 × 10²¹ V/m² where it is small."]}, "run_times": {"this_property": ["r²SCAN single point with electric field gradients, 2 runs (10 atoms): 10 s (676 k-points) and 15 s (1,350 k-points) on 16 vCPUs (AMD EPYC).", "r²SCAN single point (10 atoms, 324 k-points): 25 s on 4 vCPUs (AMD EPYC).", "Together these used 8.3 vCPU-minutes."]}}